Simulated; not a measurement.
{"formula": "Fr2CuBrCl3", "space_group": "I4mm", "property": "orbital make-up of the electronic states", "method": {"name": "r²SCAN+rVV10, with Löwdin's projections of the states", "program": "our DFT code", "known_error": "In our tests on 61 crystals, our DFT code and VASP agreed within 0.05 eV on a centre and 1 point on a share nine times in ten, but another choice of orbitals often changes a share by 10 to 60% of itself, and typically moves a centre by 0.1 eV, or by 0.3 for an early metal's d and 0.7 for a metal's p."}, "notes": ["Our DFT code projects the states on free atoms' orbitals, made orthogonal by Löwdin's method, and our own script averages over energy, so counts and shares are approximate.", "A shell's centre is the mean energy of the middle 80% of its filled states, over all its element's atoms, and its marks are the means around their 10% and 90% points. Its count includes its share of the bonds, so a formally empty shell has one too.", "Energies are from the Fermi level, and states are counted down to −12 eV, or −17 for Br 4p and Cl 3p. A shell may have gaps between its marks, so its centre is a mean and needn't be a level. Weight in a distant band can pull a mark far out, and the centre too.", "Densities of states are of both spins, and are converged to about 5%, except beside narrow peaks and in dips. Those at the Fermi level are averaged over about 0.1 eV, so beside a steep edge they take in its tail.", "The empty d shell of Fr isn't projected on, though those of Ca, Sr and Ba are. So the other atoms' figures take in part of that weight, and can read up to about a fifth higher than they would beside one of those three.", "The rest of the states lies in shells that aren't named, such as most elements' outer s, or in no orbital, as between the atoms. Most metals' empty p shells aren't projected on, so their neighbours' counts and shares take in part of that weight.", "These states are calculated without spin–orbit coupling, which would split Br 4p.", "The remaining notes are on the crystal's structure and ground state.", "Nearly all the compounds of Fr from which the hull is built are copies of like elements' compounds, so a missing competing phase is likelier than usual.", "r²SCAN binds monovalent Cu in halides too weakly against divalent Cu and the metal, by 0.3 to 0.5 eV for each Cu atom in our tests against measurement. So it makes the real CuCl, CuBr and CuI unstable, and halides with less Cu too stable.", "Without a U, r²SCAN+rVV10 can turn an insulating oxide or halide with moments into a metal.", "r²SCAN+rVV10 can give a metal moments that are too large, or that the real one lacks, and can choose the wrong order."], "caution": "The crystal's structure or ground state is in some doubt; see the notes after the results.", "values": {"filled_shells": {"Cu 3d": {"electrons_per_atom": 9.4, "centre_eV": -2.38, "lower_mark_eV": -3.7, "upper_mark_eV": -1.1}, "Br 4p": {"electrons_per_atom": 5.6, "centre_eV": -1.94, "lower_mark_eV": -4.0, "upper_mark_eV": -1.0}, "Cl 3p": {"electrons_per_atom": 5.7, "centre_eV": -2.24, "lower_mark_eV": -4.3, "upper_mark_eV": -1.1}}, "states_at_the_fermi_level_per_eV_per_atom": 0.12, "mean_states_per_eV_per_atom_in_ranges_from_the_fermi_level": {"−1.5 to 0 eV": 0.84, "−0.3 to 0 eV": 0.12, "0 to 0.3 eV": 0.13, "0 to 1.5 eV": 0.095}, "shares_at_the_fermi_level_percent": {"Cu 3d": 53, "Cl 3p": 35, "Br 4p": 7, "the rest": 5}, "states_at_the_fermi_level_per_eV_per_atom_of_its_element": {"Cu 3d": 0.44, "Br 4p": 0.062, "Cl 3p": 0.098}}, "structure": {"cell": {"a": 5.14, "c": 16.833}, "sites": [["Fr", "2a", 0, 0, 0], ["Fr", "2a", 0, 0, 0.2838], ["Cu", "2a", 0, 0, 0.6375], ["Br", "2a", 0, 0, 0.7837], ["Cl", "2a", 0, 0, 0.5008], ["Cl", "4b", 0, 0.5, 0.1398]], "relaxed_in": "r²SCAN+rVV10", "starting_structure": "a guess, made by putting other elements into another crystal's structure, with its cell estimated from like compounds, by learned potentials and a fit to DFT's volumes"}, "ground_state": {"method": "r²SCAN+rVV10", "program": "our DFT code", "energy_above_hull_meV_per_atom": 35, "magnetic_order": "ferromagnetic", "kind_of_order_is_decided_in_this_method": false}, "notes_on_the_results": {"notes": ["Within 1.5 eV of the Fermi level the density of states, per eV and atom and averaged over about 0.1 eV, is highest (2.25) at the lower end of that range. Within 1.5 eV of the Fermi level it is lowest (0.000) at the upper end of that range.", "The remaining notes are on the crystal's structure and ground state.", "The magnetic order is undecided, since the lowest states are too close to rank with confidence.", "The Cu ions lie on a symmetry axis and, by a rough count from the net moment, may have their d level partly filled, and no run started from a Jahn–Teller distortion that alternates from ion to ion. So r²SCAN+rVV10 could have missed a gap that needs such a distortion, or an order of the orbitals or charges."]}, "run_times": {"this_property": ["Our DFT code, r²SCAN+rVV10 single point with density of states (7 atoms, 7×7×7 k-mesh, 14×14×14 k-mesh for the density of states, spin-polarised): 93 s on 16 vCPUs (Intel Xeon)."]}}